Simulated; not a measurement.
{"formula": "CsThSe2F", "space_group": "P2_1/m", "property": "relaxed structure and formation energy", "method": {"name": "r²SCAN+rVV10", "program": "our DFT code"}, "notes": ["A learned potential took the relaxation's first steps, and DFT finished it. No distortion of lower symmetry was looked for, except any that an order of spins or orbitals brings, so the crystal may be unstable against one.", "The values with spin–orbit coupling rest on a further run, with no atom moved. All the others leave it out. In our tests on ThN and ThTe, the coupling raised the formation energy by 0.01 eV per atom in our DFT code, but by 0.06 and 0.03 in VASP.", "The hull is built from a list of measured and predicted phases of these elements, in the same method. Most of those were relaxed by a learned potential and then loosely by DFT, which in a few left the potential's cell as it was.", "In our tests the cohesive energies of Th to Cm missed by up to 1 eV per atom.", "A label such as Se1 counts that element's sites, in the structure's order.", "The formation energy is relative to bcc Cs, fcc Th, trigonal Se and F₂ molecules.", "Our list of phases has no other structure of this formula, so none was compared.", "Thorium has no stable isotope, so this crystal is radioactive.", "The gap in r²SCAN+rVV10 is typically 20 to 30% too narrow, by our tests."], "values": {"formation_energy_eV_per_atom": -2.515, "energy_above_hull_meV_per_atom": 27, "cohesive_energy_eV_per_atom": 5.2, "band_gap_eV": 2.94, "gap_is_direct": true, "least_direct_gap_eV": 2.94, "density_g_per_cm3": 5.41, "volume_Å3_per_atom": 33.24, "magnetic_order": "none", "formation_energy_with_spin_orbit_eV_per_atom": -2.517, "band_gap_with_spin_orbit_eV": 2.87, "least_direct_gap_with_spin_orbit_eV": 2.87, "dimensions_of_bonding": 3, "is_polar": false, "nearest_neighbours_Å": {"Th–F": 2.16, "Th–Se": 2.87, "Cs–F": 2.92}, "neighbours": {"Cs": "2 F at 2.92 Å (97° apart) and 5 Se (2 at 3.71 and 3 at 3.75 Å) [2 more Se at 4.53 to 4.58 Å]", "Th": "1 F at 2.16 Å and 5 Se (2 at 2.87, 1 at 2.97 and 2 at 2.98 Å) [ThFSe₅ octahedron, angles 84 to 99°]", "Se1": "2 Th at 2.87 Å (99° apart) and 3 Cs (2 at 3.71 and 1 at 3.75 Å)", "Se2": "3 Th (1 at 2.97 and 2 at 2.98 Å) and 2 Cs at 3.75 Å", "F": "1 Th at 2.16 Å and 2 Cs at 2.92 Å"}, "lowest_mixture_of_other_formulas": [{"formula": "Cs2Th2Se5", "space_group": "Cmce", "share_of_atoms": 0.72, "formation_energy_eV_per_atom": -1.918, "structure_is_from": "Alexandria"}, {"formula": "CsThF5", "space_group": "P2_1/c", "share_of_atoms": 0.28, "formation_energy_eV_per_atom": -4.146, "structure_is_by_analogy": true}], "energy_above_that_mixture_meV_per_atom": 27}, "structure": {"cell": {"a": 8.247, "b": 4.358, "c": 9.701, "beta": 107.55}, "sites": [["Cs", "2e", 0.2051, 0.25, 0.306], ["Th", "2e", 0.3155, 0.25, 0.8222], ["Se", "2e", 0.6772, 0.25, 0.3692], ["Se", "2e", 0.6879, 0.25, 0.9686], ["F", "2e", 0.0417, 0.25, 0.7675]], "relaxed_in": "r²SCAN+rVV10", "before_relaxation": {"source": "a calculated one from the Alexandria database", "space_group": "P2_1/m", "cell": {"a": 8.533, "b": 4.379, "c": 9.877, "beta": 107.63}, "sites": [["Cs", "2e", 0.2082, 0.25, 0.3083], ["Th", "2e", 0.3165, 0.25, 0.8247], ["Se", "2e", 0.6709, 0.25, 0.3618], ["Se", "2e", 0.6785, 0.25, 0.9673], ["F", "2e", 0.0487, 0.25, 0.7689]]}}, "notes_on_the_results": {"notes": ["Through its 5 Se and 1 F, Th shares edges with 4 Th. That count leaves out Cs.", "No moments survive from a start with parallel spins.", "The band gap is direct, at Γ."], "on_the_method": {"known_error": "On compounds with a large volume per atom in our tests, it missed measured formation enthalpies by 0.06 eV per atom and volumes by 1.7% on average. Its competing phases and elements may have used any of our builds. Put on one zero, their energies agreed within 0.13 meV per atom in nine of ten, but about one magnetic run in fifty ended in another state."}}, "run_times": {"relaxation_and_ground_state": ["The learned potential PET-MAD, first guess at the structure, which DFT may not use (10 atoms): 11 s on 4 vCPUs (AMD EPYC).", "Our DFT code, r²SCAN+rVV10 single point, 2 runs (10 atoms): 11 s (32 k-points, spin-polarised) and 12 s (24 k-points) on 4 vCPUs (AMD EPYC).", "Our DFT code, r²SCAN+rVV10 single point (10 atoms, 120 k-points): 10 s on 16 vCPUs (AMD EPYC).", "Our DFT code, r²SCAN+rVV10 relaxation (10 atoms, 32 k-points, 8 steps): 15 s on 16 vCPUs (AMD EPYC).", "Our DFT code, r²SCAN+rVV10 single point with band energies, 2 runs (10 atoms, 32 k-points): 8 s (bands at 48 k-points) and 10 s (bands at 72 k-points) on 16 vCPUs (AMD EPYC).", "Our DFT code, r²SCAN+rVV10+SOC single point with band energies (10 atoms, 24 k-points, bands at 13 k-points): 12 s on 16 vCPUs (AMD EPYC).", "Together these used 17 vCPU-minutes."]}}